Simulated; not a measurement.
{"property": "XPS core-level shifts at a defect", "host": "wurtzite AlN", "formula": "AlN", "space_group": "P6_3mc", "defect": "Sb on a site of N", "symbol": "Sb_N(0)", "charge": 0, "series": ["Core-level shifts of the host's atoms around a guest on a site of N in wurtzite AlN"], "method": "Every value is calculated by DFT, and not measured, in the plane-wave PAW program VASP 6.6.1. The cell has 160 sites, on a lattice from r²SCAN in our DFT code, with one mean-value k-point, a cutoff of 410 eV and the PAW files Al_GW, N and Sb_d_GW. The start is the lowest state of this charge in an earlier search of many sites, shapes and spins, in r²SCAN and HSE06. Its relaxation is in the meta-GGA r²SCAN, as a closed shell. That state's bonds, charges and core levels are used to choose at most three atoms, within 5.5 Å of the defect. On that structure, r²SCAN, the screened hybrid HSE06 and the GGA PBEsol give each one's binding energy as the difference of two total energies (ΔSCF), without and with a whole core hole. Its electron leaves the cell, the valence electrons relax, and the atoms and the other core electrons are held. The hole has no spin, and there is no spin–orbit coupling. Such an energy holds a constant of the PAW file, so only its shift is given, from a reference in the same supercell. Our own code aligns each cell with the perfect one by its far atoms' core levels, and takes out the potential of a charged defect's images, as Kumagai and Oba's point charges (Phys. Rev. B 89, 195205) in the crystal's calculated static permittivity. Bader charges are from critic2, with the smooth valence density summed in the whole density's basins, so they can differ from all-electron ones. The warm-ups start from neutral atoms' density, which in a charged cell draws a harmless warning from VASP's mixer (BRMIX).", "definitions": "A positive shift is to a higher binding energy. It's that between two peaks of one sample, with one Fermi level, in the limit of few defects. A defect that moves the Fermi level also moves all the peaks together, which isn't counted. A charged defect's own potential is counted, with no screening by free carriers or by a nearby defect of the other sign. The initial-state part is from the Kohn–Sham core level in the ground state, and the screening part is the rest, which is negative where the electrons screen the hole better than at the reference. The final state is the one that an SCF with a closed shell reached, and there are no satellites, widths or intensities. Few atoms lie beside a dilute defect, so a shift doesn't show that its peak could be seen. A small v is a vacancy.", "lab_check": "This method missed its lab check, whose mark was a mean miss of 25%. On 36 shifts of a host's atom with one or two known bonds changed, r²SCAN's mean miss was 0.63 eV, or 56% of the measured shifts' mean size (59% in HSE06 and 52% in PBEsol). Of the 34 that were measured at 0.3 eV or more, it gave 33 the right sign and 1 almost no shift, but it gave the smaller shift of Si–H in silicon the wrong sign. All are lines of O, C, Si, Ge or As, so no metal's line was checked, and none was measured at a lone defect in a bulk crystal. They are of the same bond at a surface, at an interface or in a film, where its strain, screening and charge differ. Our shift was too large in 13 of the 14 where our defect was charged (mostly O–H), and too small in 15 of the 22 where it was neutral. On 6 shifts between two forms of a guest, mostly in heavily doped or implanted samples, r²SCAN's mean miss was 2.55 eV (89%), with every sign right. Most of that miss is from two shifts in SiO₂ between forms of opposite charge, which it made about 2.5 times too large.", "known_error": "In our tests in r²SCAN, a cell about twice as large moved 35 shifts at 16 charged defects by a mean 0.02 eV (1.5% of their mean size) and at most 0.08, and 12 shifts at 6 neutral ones by a mean 0.04 eV (6%) and at most 0.15, at a deep defect in silicon. A cutoff of 600 eV with harder PAW files for the light elements moved 20 shifts by a mean 0.01 eV (0.7%). Like atoms' core levels in the perfect cells differ by up to 0.04 eV, and mostly by under 0.01, so a shift of under 0.1 eV means little. Searching 47 defects again, with three times the random moves, found a state that was over 0.1 eV lower at 5 of their 154 stable charges (3%), all in oxides.", "notes": ["Sb's own line isn't given, as this defect is the reference for Sb's other forms in this crystal.", "In our tests on a few gas molecules, the frozen core of this PAW file for Al put two Al 2p shifts a mean 0.15 eV (12%) off all-electron ΔSCF's in PySCF."], "lines": [{"line": "Al 2p", "atom": "Al3", "which": "the Al whose bonds the defect changes most, or one of several such, which is on or near a site of its own, 2.4 Å from the nearest part of the defect", "neighbours_in_r²SCAN": "3 N at 1.87 Å and 1 Sb at 2.36 Å", "Bader_charge_in_r²SCAN_e": 2.32, "against": "the line of Al in the perfect crystal", "shift_eV": {"r²SCAN": -0.6, "HSE06": -0.57, "PBEsol": -0.53}, "agreement_between_methods": "The three methods agree on the sign. They span 0.07 eV, or 12% of their mean size.", "parts_in_r²SCAN_eV": {"initial_state": -0.24, "screening": -0.36}, "alignment_and_images_included_in_r²SCAN_eV": 0.1, "reference_sites_in_r²SCAN": [{"neighbours": "4 N at 1.89 to 1.90 Å", "Bader_charge_e": 2.4}]}, {"line": "N 1s", "atom": "N17", "which": "of the N at and around the defect, the one with the largest initial-state shift, which is on or near a site of its own, 4.8 Å from the nearest part of the defect", "neighbours_in_r²SCAN": "5 Al at 1.93 to 2.40 Å", "Bader_charge_in_r²SCAN_e": -2.42, "against": "the line of N in the perfect crystal", "shift_eV": {"r²SCAN": 0.43, "HSE06": 0.44, "PBEsol": 0.42}, "agreement_between_methods": "The three methods agree on the sign. They span 0.02 eV, or 5% of their mean size.", "parts_in_r²SCAN_eV": {"initial_state": 0.57, "screening": -0.14}, "alignment_and_images_included_in_r²SCAN_eV": 0.1, "reference_sites_in_r²SCAN": [{"neighbours": "4 Al at 1.89 to 1.90 Å", "Bader_charge_e": -2.4}]}, {"line": "Al 2p", "atom": "Al6", "which": "of the Al at and around the defect, the one with the largest initial-state shift, which is on or near a site of its own, 3.1 Å from the nearest part of the defect", "neighbours_in_r²SCAN": "4 N at 1.92 to 1.94 Å", "Bader_charge_in_r²SCAN_e": 2.4, "against": "the line of Al in the perfect crystal", "shift_eV": {"r²SCAN": 0.36, "HSE06": 0.38, "PBEsol": 0.34}, "agreement_between_methods": "The three methods agree on the sign. They span 0.04 eV, or 11% of their mean size.", "parts_in_r²SCAN_eV": {"initial_state": 0.43, "screening": -0.07}, "alignment_and_images_included_in_r²SCAN_eV": 0.1, "reference_sites_in_r²SCAN": [{"neighbours": "4 N at 1.89 to 1.90 Å", "Bader_charge_e": 2.4}]}], "structure_in_r²SCAN": {"shape": "One Sb lies on a 4-fold site of N, with 4 Al at 2.36 to 2.41 Å.", "largest_force_eV_per_Å": 0.03, "triplet_above_the_closed_shell_at_this_structure_and_k_point_eV": 4.09, "nearest_and_most_shifted_atoms": {"columns": "atom, x, y and z (Å from the defect's middle), Bader charge (e), and initial-state shift (eV; Al 2p and N 1s) from its own site in the perfect crystal, or for one of the defect's own atoms from its reference", "rows": ["Sb1 0.000 0.000 0.000 -2.08 –", "Al2 1.889 1.104 0.872 +2.32 -0.23", "Al3 -1.887 1.106 0.875 +2.32 -0.24", "Al4 0.002 -2.191 0.870 +2.32 -0.21", "Al5 0.001 0.008 -2.405 +2.36 +0.09", "Al6 0.000 0.006 3.127 +2.40 +0.43", "N7 0.003 -1.882 -2.530 -2.40 -0.24", "N8 -1.632 0.953 -2.532 -2.40 -0.26", "N9 1.635 0.954 -2.530 -2.40 -0.25", "N10 -3.219 0.030 0.123 -2.40 -0.11", "N11 3.221 0.026 0.123 -2.40 -0.11", "N12 -1.599 -2.808 0.121 -2.40 -0.09", "N13 1.602 -2.811 0.120 -2.40 -0.08", "N14 1.631 2.802 0.127 -2.40 -0.08", "N15 -1.630 2.804 0.131 -2.40 -0.08", "N16 0.001 -1.879 2.720 -2.41 -0.03", "N17 0.003 0.008 -4.805 -2.42 +0.57"]}, "primitive_cell_Å": ["3.1071 0.0000 0.0000", "-1.5536 2.6908 0.0000", "0.0000 0.0000 4.9789"], "supercell_matrix": [[-4, 0, 0], [1, -2, 2], [2, 5, 0]], "nearest_image_Å": 12.4}, "run_times": ["r²SCAN relaxation in VASP, with core levels and a triplet's single point (160 atoms): 618 s on 16 vCPUs (AMD EPYC).", "r²SCAN relaxation of the perfect cell in VASP, with core levels (160 atoms): 205 s on 16 vCPUs (AMD EPYC).", "r²SCAN single point in VASP, and its Bader charges in critic2, 2 runs (160 atoms): 245 to 249 s each on 16 vCPUs (AMD EPYC).", "r²SCAN single points without a core hole and with each, in VASP, from a semilocal warm-up, 3 runs (160 atoms): 252 to 762 s each on 16 vCPUs (AMD EPYC).", "HSE06 single point without a core hole, in VASP, from a semilocal warm-up, 2 runs (160 atoms): 627 to 818 s each on 16 vCPUs (Intel Xeon).", "HSE06 single point with a core hole, in VASP, from a semilocal warm-up, 5 runs (160 atoms): 383 to 938 s each on 16 vCPUs (AMD EPYC, Intel Xeon).", "PBEsol single points without a core hole and with each, in VASP, from a semilocal warm-up, 3 runs (160 atoms): 89 to 283 s each on 16 vCPUs (AMD EPYC, Intel Xeon).", "PBEsol single point without a core hole, in VASP, from a semilocal warm-up (160 atoms): 59 s on 16 vCPUs (Intel Xeon)."]}